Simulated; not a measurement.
{"material": "amorphous Ga₀.₇Sc₀.₃O₁.₅ on GaN", "family": "amorphous insulators on GaN and silicon carbide", "design": {"channel": "GaN", "host": "Ga", "guest": "Sc", "share": 0.3, "nitrogen": 0}, "what": "one cell of amorphous Ga₀.₇Sc₀.₃O₁.₅", "formula": "Ga32Sc14O69", "method": "Quenched from the melt with the learned potential PET-MAD, which also gave the vibrations, and relaxed with its cell in r²SCAN (our DFT code). The gap with vibrations is from one snapshot, so its difference from the gap at rest is noisy. A gap is at Γ. It passes over one filled level for every 20 anions, and up to as many empty ones that are spread over fewer than ten atoms. The optical permittivity is from r²SCAN in VASP.", "check_against_measurements": {"summary": "Barriers for holes were compared with 18 photoemission values from three groups, mostly of simple oxides on GaN. A change of insulator within one group's values was 0.63 eV off, against 1.03 eV for predicting no change, but among the metal oxides alone it was hardly better than predicting no change. Barriers for electrons failed the same check (1.6 eV off, no better than no change), and oxynitrides, the interface's own dipole and the other properties are unchecked.", "properties": {"barrier for holes": {"bar": "missed, with an error in a change of 0.63 eV, where 0.5 was allowed and predicting no change gives 1.03", "least_change_taken_as_resolved": "0.65 eV"}}, "failed": {"barrier for electrons": "an error in a change of 1.63 eV, against a bar of 0.50 and 1.60 for predicting no change"}}, "known_limit": "Against 12 measured cases on GaN and SiC, ten of this method's conduction edges were within about 0.8 eV, as often high as low. MgO's was about 3 eV too low, and that of an oxide of Al and Ti 1.5 eV too high. So a change in the barrier for electrons between insulators was no better than predicting none.", "caveats": ["By our own rule, a cell is partly crystallised if its cations' strongest Bragg peak is over half a perfect crystal's. Glassy ones have 0.15 to 0.4 of it, and some lie between.", "The hybrid's gaps of these glasses can miss those of real films by about 2 eV either way. Silica's is 9.9 eV against a measured 8.9 (Afanas'ev and Stesmans, 2000), and MgO's barriers on GaN are 2.3 eV for holes and 0.1 for electrons, against a measured 1.2 and 2.8 (Supardan and colleagues, 2019)."], "quench_ps": 14.7, "partly_crystallised": false, "density_g_cm3": 4.593, "optical_permittivity_zz": 3.64, "gap_ev": {"r2scan": 3.2, "hse06": 4.308, "dielectric_dependent_pbe0": 5.29, "dielectric_dependent_pbe0_with_vibrations": 5.094}, "cations": {"Ga": {"anions_around": 4.312, "median_bond_angstrom": 1.869}, "Sc": {"anions_around": 6.357, "median_bond_angstrom": 2.132}}, "largest_force_left_ev_angstrom": 0.047, "structure_from_learned_potential": {"lattice_angstrom": [[11.307, 0.0, 0.0], [0.0, 11.307, 0.0], [0.0, 0.0, 11.307]], "sites_fractional": [["O", 0.0503, 0.5138, 0.7563], ["Sc", 0.5279, 0.1554, 0.2868], ["Sc", 0.6382, 0.4349, 0.6435], ["O", 0.9346, 0.1322, 0.0662], ["O", 0.7546, 0.8019, 0.5426], ["O", 0.677, 0.6192, 0.6846], ["O", 0.4932, 0.7509, 0.7428], ["Ga", 0.9583, 0.3854, 0.7926], ["O", 0.4079, 0.2895, 0.6107], ["O", 0.3551, 0.0866, 0.2478], ["O", 0.5342, 0.514, 0.1965], ["O", 0.1635, 0.6869, 0.205], ["O", 0.014, 0.9016, 0.1429], ["O", 0.3919, 0.7209, 0.5416], ["O", 0.2857, 0.434, 0.1225], ["Ga", 0.3652, 0.2586, 0.4589], ["Sc", 0.2535, 0.2408, 0.9767], ["O", 0.7786, 0.9488, 0.0386], ["O", 0.2821, 0.8655, 0.067], ["Sc", 0.0601, 0.289, 0.4693], ["Ga", 0.3881, 0.447, 0.2435], ["Ga", 0.376, 0.562, 0.5113], ["Ga", 0.9119, 0.4961, 0.241], ["Sc", 0.1095, 0.6024, 0.594], ["Ga", 0.7983, 0.9547, 0.7719], ["O", 0.1655, 0.694, 0.4609], ["Ga", 0.4111, 0.9477, 0.4316], ["Ga", 0.8726, 0.7643, 0.4285], ["Ga", 0.1502, 0.502, 0.8816], ["O", 0.0911, 0.8778, 0.9376], ["O", 0.503, 0.926, 0.9651], ["O", 0.6579, 0.6834, 0.9554], ["O", 0.7755, 0.8498, 0.3153], ["O", 0.0603, 0.3548, 0.9273], ["O", 0.4414, 0.5896, 0.9577], ["Ga", 0.5509, 0.6252, 0.0717], ["O", 0.7508, 0.0429, 0.6465], ["O", 0.7524, 0.5154, 0.2251], ["O", 0.7486, 0.4365, 0.4749], ["Sc", 0.7966, 0.254, 0.3756], ["O", 0.9394, 0.23, 0.7454], ["Ga", 0.6182, 0.801, 0.2853], ["O", 0.9063, 0.2034, 0.5064], ["O", 0.2623, 0.498, 0.6047], ["Ga", 0.6553, 0.851, 0.9845], ["O", 0.5641, 0.7798, 0.1371], ["O", 0.6649, 0.1355, 0.4341], ["O", 0.2211, 0.2719, 0.3833], ["Ga", 0.4515, 0.4315, 0.9156], ["Ga", 0.2624, 0.7179, 0.3374], ["Ga", 0.5658, 0.6317, 0.8241], ["Ga", 0.1098, 0.9681, 0.4874], ["O", 0.1745, 0.1239, 0.86], ["O", 0.5981, 0.6883, 0.3958], ["O", 0.6697, 0.2617, 0.6456], ["Ga", 0.1385, 0.793, 0.0777], ["O", 0.9847, 0.8862, 0.4145], ["Ga", 0.6856, 0.3987, 0.1368], ["Ga", 0.8086, 0.707, 0.6683], ["O", 0.3639, 0.8428, 0.3079], ["O", 0.2636, 0.9295, 0.516], ["Sc", 0.5636, 0.1106, 0.6079], ["Sc", 0.6204, 0.5208, 0.366], ["O", 0.3428, 0.0864, 0.0118], ["O", 0.5198, 0.9246, 0.5618], ["Ga", 0.9707, 0.9829, 0.2763], ["Ga", 0.495, 0.91, 0.7931], ["O", 0.2785, 0.4025, 0.8431], ["O", 0.5282, 0.4736, 0.7771], ["O", 0.8357, 0.0794, 0.2824], ["O", 0.6872, 0.1846, 0.9344], ["O", 0.0963, 0.0716, 0.3501], ["Sc", 0.4177, 0.9472, 0.1409], ["O", 0.8831, 0.8027, 0.7683], ["Ga", 0.166, 0.5416, 0.1288], ["O", 0.3247, 0.9064, 0.7681], ["Sc", 0.257, 0.9679, 0.9178], ["O", 0.454, 0.3246, 0.331], ["O", 0.8291, 0.3352, 0.0562], ["Sc", 0.5149, 0.1239, 0.948], ["O", 0.439, 0.1129, 0.4582], ["O", 0.0256, 0.4586, 0.137], ["O", 0.5641, 0.9545, 0.3208], ["Sc", 0.0432, 0.8667, 0.7664], ["O", 0.341, 0.5646, 0.3484], ["Ga", 0.2923, 0.8134, 0.6358], ["O", 0.6658, 0.883, 0.8186], ["O", 0.0298, 0.4453, 0.5298], ["Ga", 0.9472, 0.9779, 0.0046], ["O", 0.5248, 0.4975, 0.516], ["Ga", 0.7339, 0.3376, 0.9129], ["O", 0.0626, 0.0035, 0.6412], ["O", 0.6213, 0.4297, 0.9922], ["O", 0.6771, 0.2654, 0.2309], ["O", 0.9237, 0.6474, 0.5713], ["O", 0.9333, 0.0106, 0.8419], ["Ga", 0.7218, 0.9956, 0.3758], ["Ga", 0.0802, 0.1427, 0.7309], ["Ga", 0.211, 0.1585, 0.2601], ["Ga", 0.2783, 0.3545, 0.6823], ["O", 0.4301, 0.2815, 0.9631], ["Ga", 0.8168, 0.1901, 0.6426], ["O", 0.1535, 0.749, 0.6949], ["O", 0.7989, 0.4181, 0.7902], ["Sc", 0.5725, 0.7556, 0.5738], ["O", 0.9121, 0.6183, 0.3524], ["O", 0.1548, 0.2544, 0.6318], ["O", 0.5696, 0.0857, 0.1252], ["Sc", 0.7525, 0.1288, 0.0952], ["Ga", 0.8937, 0.5101, 0.4787], ["O", 0.1513, 0.6224, 0.986], ["O", 0.9349, 0.3563, 0.3303], ["Ga", 0.9967, 0.2905, 0.0703], ["O", 0.1474, 0.2245, 0.1256], ["O", 0.5066, 0.0753, 0.7711]]}, "structure_after_r2scan": {"lattice_angstrom": [[11.303, 0.189, -0.171], [0.189, 11.01, 0.074], [-0.171, 0.074, 11.524]], "sites_fractional": [["O", 0.038, 0.5228, 0.7512], ["Sc", 0.5417, 0.1366, 0.2964], ["Sc", 0.6507, 0.4408, 0.6532], ["O", 0.9288, 0.1376, 0.0474], ["O", 0.7126, 0.8318, 0.5511], ["O", 0.6922, 0.6272, 0.6808], ["O", 0.4919, 0.7448, 0.7404], ["Ga", 0.9505, 0.3908, 0.795], ["O", 0.4115, 0.2904, 0.6135], ["O", 0.3652, 0.0929, 0.2506], ["O", 0.5194, 0.5175, 0.202], ["O", 0.1683, 0.6836, 0.2002], ["O", 0.0267, 0.9065, 0.139], ["O", 0.3686, 0.7248, 0.5352], ["O", 0.2824, 0.42, 0.1308], ["Ga", 0.3741, 0.2656, 0.4602], ["Sc", 0.2571, 0.2447, 0.9784], ["O", 0.7836, 0.9393, 0.04], ["O", 0.292, 0.8582, 0.0659], ["Sc", 0.0646, 0.2881, 0.4643], ["Ga", 0.3801, 0.448, 0.2522], ["Ga", 0.3694, 0.5596, 0.5175], ["Ga", 0.8922, 0.4697, 0.2102], ["Sc", 0.0972, 0.6021, 0.5896], ["Ga", 0.7946, 0.9426, 0.7699], ["O", 0.1247, 0.7022, 0.4368], ["Ga", 0.4059, 0.9484, 0.4342], ["Ga", 0.9572, 0.743, 0.3862], ["Ga", 0.1437, 0.508, 0.8759], ["O", 0.0994, 0.8777, 0.9336], ["O", 0.5008, 0.9238, 0.9592], ["O", 0.6499, 0.679, 0.9645], ["O", 0.7883, 0.8346, 0.3284], ["O", 0.0583, 0.3605, 0.9248], ["O", 0.4123, 0.5906, 0.9743], ["Ga", 0.5323, 0.6297, 0.0711], ["O", 0.7489, 0.0436, 0.6518], ["O", 0.7356, 0.5058, 0.2451], ["O", 0.746, 0.4548, 0.4887], ["Sc", 0.8062, 0.2205, 0.3657], ["O", 0.944, 0.2363, 0.7365], ["Ga", 0.6354, 0.7894, 0.286], ["O", 0.9187, 0.1889, 0.5051], ["O", 0.2526, 0.4993, 0.6013], ["Ga", 0.6545, 0.8505, 0.989], ["O", 0.5642, 0.7819, 0.1422], ["O", 0.6828, 0.1097, 0.4354], ["O", 0.2305, 0.2859, 0.3799], ["Ga", 0.4506, 0.4428, 0.9145], ["Ga", 0.2516, 0.7216, 0.3403], ["Ga", 0.5962, 0.6404, 0.8169], ["Ga", 0.1054, 0.9871, 0.489], ["O", 0.1797, 0.1287, 0.8587], ["O", 0.589, 0.6847, 0.397], ["O", 0.6765, 0.2648, 0.6326], ["Ga", 0.1478, 0.7893, 0.0715], ["O", 0.9894, 0.9058, 0.4061], ["Ga", 0.6491, 0.401, 0.1584], ["Ga", 0.8098, 0.7194, 0.6268], ["O", 0.3452, 0.8514, 0.3115], ["O", 0.2591, 0.9453, 0.5176], ["Sc", 0.5637, 0.1161, 0.6149], ["Sc", 0.6075, 0.5102, 0.3811], ["O", 0.3482, 0.0876, 0.0169], ["O", 0.4982, 0.9227, 0.5764], ["Ga", 0.9869, 0.9966, 0.2658], ["Ga", 0.4968, 0.9091, 0.7873], ["O", 0.2743, 0.4096, 0.8356], ["O", 0.543, 0.4828, 0.7893], ["O", 0.852, 0.0885, 0.2615], ["O", 0.6847, 0.1958, 0.9564], ["O", 0.102, 0.0918, 0.3491], ["Sc", 0.4206, 0.9446, 0.1457], ["O", 0.89, 0.7998, 0.7358], ["Ga", 0.1603, 0.534, 0.1293], ["O", 0.3243, 0.9112, 0.7689], ["Sc", 0.2665, 0.9663, 0.9208], ["O", 0.4702, 0.3395, 0.3487], ["O", 0.8369, 0.3603, 0.0768], ["Sc", 0.5185, 0.1234, 0.9521], ["O", 0.4494, 0.1158, 0.4588], ["O", 0.0349, 0.4382, 0.1463], ["O", 0.5634, 0.9377, 0.3398], ["Sc", 0.045, 0.8686, 0.7643], ["O", 0.3302, 0.5638, 0.3583], ["Ga", 0.2897, 0.8264, 0.6371], ["O", 0.668, 0.8715, 0.8244], ["O", 0.0241, 0.4461, 0.5255], ["Ga", 0.9502, 0.9779, 0.9998], ["O", 0.5238, 0.5159, 0.5389], ["Ga", 0.736, 0.3507, 0.9405], ["O", 0.0629, 0.0082, 0.6429], ["O", 0.6127, 0.4375, 0.0082], ["O", 0.6709, 0.2547, 0.2341], ["O", 0.917, 0.6594, 0.5277], ["O", 0.9262, 0.0016, 0.8415], ["Ga", 0.7169, 0.9456, 0.4342], ["Ga", 0.0886, 0.1494, 0.7272], ["Ga", 0.2201, 0.1691, 0.2599], ["Ga", 0.279, 0.3533, 0.6821], ["O", 0.4301, 0.2858, 0.9551], ["Ga", 0.8245, 0.1863, 0.6343], ["O", 0.1525, 0.7513, 0.6816], ["O", 0.7917, 0.419, 0.8091], ["Sc", 0.5548, 0.7439, 0.5705], ["O", 0.9306, 0.5993, 0.3126], ["O", 0.1621, 0.2521, 0.6245], ["O", 0.5733, 0.0668, 0.1318], ["Sc", 0.7521, 0.1137, 0.1053], ["Ga", 0.8915, 0.4999, 0.442], ["O", 0.137, 0.62, 0.9886], ["O", 0.9231, 0.3546, 0.3364], ["Ga", 0.0012, 0.2869, 0.0649], ["O", 0.15, 0.2104, 0.1193], ["O", 0.5148, 0.079, 0.7749]]}, "run_times": ["r²SCAN and HSE06 on the channel's crystal in our DFT code (4 atoms): 11 s on 16 vCPUs (Intel Xeon).", "melt, quench and vibrations of the glass with PET-MAD, 6 runs (115 atoms): 1,073 to 2,518 s each on 4 vCPUs (AMD EPYC, Intel Xeon).", "r²SCAN relaxation of the glass in our DFT code, 6 runs (115 atoms): 68 to 419 s each on 16 vCPUs (AMD EPYC, Intel Xeon).", "levels of the glass in our DFT code, once with HSE06 and twice with dielectric-dependent PBE0, 6 runs (115 atoms): 384 to 700 s each on 16 vCPUs (AMD EPYC, Intel Xeon).", "melt and quench of the insulator on the channel with PET-MAD, 10 runs (302 atoms): 812 to 4,090 s each on 16 vCPUs (AMD EPYC, Intel Xeon).", "r²SCAN relaxation of the stack in our DFT code, 10 runs (392 atoms): 371 to 760 s each on 16 vCPUs (AMD EPYC)."]}